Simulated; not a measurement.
{"formula": "ScNi2Ga3", "space_group": "P6/mmm", "property": "plasma frequency and Fermi velocity", "method": {"name": "r²SCAN", "program": "The DFT code and BoltzTraP2 26.3.1", "known_error": "In our tests on 28 metals, its plasma frequencies missed the measured ones by 13% in the median and were mostly too high, most of all in the magnets Fe and FeSn, at 1.7 and 2.6 times the measured."}, "notes": ["BoltzTraP2 interpolated the bands from 189 irreducible k-points. The sums over the Fermi surface are at 300 K, without spin–orbit coupling. The plasma frequency is Drude's, unscreened. All electrons are taken to have one mean free path λ, which isn't calculated. Correlations that make electrons heavier are left out."], "values": {"plasma_frequency_eV": 4.85, "rms_fermi_velocity_1e5_m_per_s": 5.65, "resistivity_times_mean_free_path_1e-16_ohm_m2": 12.7, "lowest_plasma_frequency_eV": 4.72, "highest_plasma_frequency_eV": 5.1, "resistivity_times_mean_free_path_along_best_axis_1e-16_ohm_m2": 12.0, "resistivity_times_mean_free_path_along_worst_axis_1e-16_ohm_m2": 13.1}, "structure": {"cell": {"a": 5.06, "c": 3.932}, "sites": [["Sc", "1a", 0, 0, 0], ["Ni", "2c", "1/3", "2/3", 0], ["Ga", "3g", 0.5, 0, 0.5]], "relaxed_in": "r²SCAN", "starting_structure": "a calculated one from the Alexandria database"}, "ground_state": {"method": "r²SCAN", "program": "dft", "energy_above_hull_meV_per_atom": 67, "magnetic_order": "none"}, "notes_on_the_results": {"notes": ["The plasma frequency is 4.72 eV in the ab plane and 5.10 along c, with a root mean square of 4.85. On their own k-mesh, these sums have 0.41 states per eV and atom at the Fermi level.", "The resistivity times λ is 13.1 × 10⁻¹⁶ Ω m² in the ab plane and 12.0 along c, with a harmonic mean of 12.7."]}, "run_times": {"this_property": ["r²SCAN single point with band energies, 3 runs (6 atoms, 640 k-points): from 12 s (bands at 84 k-points) to 24 s (bands at 320 k-points) on 4 vCPUs (Intel Xeon), summing to 57 s.", "BoltzTraP2, band interpolation and Boltzmann transport, 2 runs (6 atoms, 5 bands): 7 s (84 irreducible k-points) and 7 s (189 irreducible k-points) on 4 vCPUs (AMD EPYC).", "Together these used 4.7 vCPU-minutes."]}}